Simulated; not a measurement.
{"title": "NH₃(g) + C₂H₅* → NH₂* + C₂H₆(g), at a surface Al atom on AlN(11-20)", "sort": "exchange with a surface group", "process": "epitaxy on AlN from the vapour, or its doping, pretreatment or contamination", "equation": "NH₃(g) + C₂H₅* → NH₂* + C₂H₆(g)", "surface": "AlN(11-20): the unreconstructed a-plane. It is clean but for the reacting site. The site is two bonded surface atoms (Al and N), of which the first bears C₂H₅ and the second H. The step takes place at the first of those two atoms. In the equation, * marks a group on the surface.", "molecules": ["ammonia"], "series": [{"series": "exchange with a surface group, as the reaction changes (crystal: AlN; face: (11-20); cover of the other sites: none; other atom's group: H; at a surface Al atom)", "what_changes": "the reaction", "here": "NH₃(g) + C₂H₅* → NH₂* + C₂H₆(g)"}, {"series": "exchange with a surface group, as the crystal changes (reaction: NH₃(g) + C₂H₅* → NH₂* + C₂H₆(g); face: (11-20); cover of the other sites: none; other atom's group: H)", "what_changes": "the crystal", "here": "AlN, at a surface Al atom"}, {"series": "exchange with a surface group, as the face changes (reaction: NH₃(g) + C₂H₅* → NH₂* + C₂H₆(g); crystal: AlN; cover of the other sites: none; other atom's group: H; at a surface Al atom)", "what_changes": "the face", "here": "(11-20)"}], "method": {"slab": "The slab has 5 atomic layers, and was built at the bulk's r²SCAN+rVV10 lattice constants. Its lowest layer is held, as is the underside's ending of H. The top's reconstruction and cover were chosen, and weren't tested against others. For this record DFT relaxed all but the 32 held atoms of the slab's 104 (Al₄₀C₂H₂₂N₄₀), in a periodic cell of 10.75 by 9.95 Å at 90° (1.07 nm²) that is 25 Å high. Any DFT that went into making the slab beforehand, as for its lattice constants, was done in our DFT code, another plane-wave PAW code.", "dft": "Plane-wave PAW DFT in VASP 6.6.1, with a cutoff of 500 eV, a 2×2 mesh of k-points shifted from Γ by 0.5 and 0.5 of a step, Gaussian smearing of 0.02 eV and a dipole correction. Each gas is one molecule in a box, at the same cutoff. The PAW datasets are VASP's Al, C_GW_new, H_GW and N_GW_new, whose projectors are applied in real space on slabs. Structures were converged on r²SCAN+rVV10's own forces, to 0.03 eV/Å unless a doubt says otherwise, by our optimiser, in which a learned potential only chooses the next point, or for some of this step's minima by a preconditioned L-BFGS on DFT's forces alone. Each energy is then a single point from a fresh start, with its total moment held at a whole number. Where a closed shell on a slab had orbitals that polarise easily, or a narrow gap, a start with opposed moments was tried too, and a triplet if that won, if the gap was narrow or, in r²SCAN+rVV10, if one atom had filled and empty levels close together. A molecule with a small gap was tried at other total moments. Other methods began from r²SCAN+rVV10's moments, and on a slab kept an open shell's total. The lowest state is given, and that search can miss a lower one. The values in HSE06-D3(BJ), rev-vdW-DF2 and RPBE are such single points on r²SCAN+rVV10's structures, and not those methods' own minima or saddles. RPBE has no dispersion term, so can put a state that dispersion binds, as it does a large adsorbed molecule, far too high. Short launches in RPBE start each run, seed its spins, and print the charges of r²SCAN+rVV10's orbitals, which they then hold still. Their energies and forces, of which VASP can warn, aren't used.", "search": "Paths were searched with the potential PET-MAD (PET-MAD-S 1.6, learned from r²SCAN without spin), with D3(BJ) added. From 1 choice of reacting atoms it relaxed 284 poses with the bonds half made, tried to climb from 2 of them to saddles, and drove the bonds from 30 other starts, and found 32 paths, repeats included. One of the lowest paths was then tried in DFT. Each saddle has a negative curvature in DFT, and was followed down on both sides. A lower path, or another reaction altogether, may exist. Any barrier between the gas and the path's start wasn't searched for in DFT. For the adsorbed gas, DFT also began from a like step's form, with this step's elements put in and relaxed on a learned potential.", "zero_point_terms": "They are harmonic, from the vibrations of 16 atoms at and around the reacting bonds, with all the others held. Each is for r²SCAN+rVV10's own states, and needn't suit a method whose value is between others. DFT's are from central differences of 0.03 Å, which soften the turning of an X–H, so that a free H₂'s or HF's reads up to about 200i cm⁻¹. "}, "known_errors": ["This sort of step hasn't been checked against measurements. Where 17 of our saddles' energies from the gas were set against experiments, mostly for small molecules on silicon and metals, r²SCAN+rVV10 was off by 0.38 eV on average (70% of their mean size), and too low in 16. On the same structures the error was 0.30 eV (55%) in rev-vdW-DF2, 0.28 eV (51%) in RPBE. These checks, and any counts of repeated searches, are from calculations in our DFT code, another code. On our DFT code's structures for 81 cases, VASP's barriers and energies differed from that code's by a mean 0.016 eV in r²SCAN+rVV10 (1.4% of their mean size), by 0.009 eV or less in HSE06-D3(BJ) and RPBE (under 1%), and by 0.031 eV in rev-vdW-DF2 (3%). In the 38 quickest of 64 cases that were repeated whole, r²SCAN+rVV10's values differed by a median 0.013 eV (1%). But three of those searches ended with another path or site, and had values up to fourfold, or 1.5 eV, apart.", "In 94 random steps of this kind, a second search with two to four times the tries found a path more than 0.1 eV lower, or one with no barrier, in 6, where barriers averaged 1.0 eV. Six slower ones hadn't ended, and neither search can find a mechanism that wasn't among its routes.", "In our DFT code, a finer k-mesh moved barriers and reaction energies by under 0.01 eV on average (under 1%), and by 0.17 eV at most.", "Energies are electronic ones, extrapolated to no smearing, with no zero-point, thermal or entropy terms and no spin–orbit coupling. They hold for this slab and coverage, and the slab's size wasn't varied for this case."], "doubts": ["Some of these results are doubtful; see the notes after them."], "reacting_bonds": {"site_and_mechanism": "the molecule's H atom bonds to the surface group's C atom, and the rest of the molecule stays on the surface", "bonds_to_form": ["H106–C98"], "bonds_to_break": ["N105–H106", "Al10–C98"], "pairs_that_the_search_drew_together": ["N105–Al10"]}, "outcome": "One saddle was found on the path. After that the atoms had to be dragged into the product's bonding, and fell out of it when they were let go, so the path's end is no minimum.", "values": [{"quantity": "barrier", "definition": "The energy of the saddle less that of the adsorbed complex. The path itself starts 0.39 eV above the latter, and no barrier between those two was calculated.", "eV": {"r²SCAN+rVV10": 1.74, "HSE06-D3(BJ)": 1.86, "rev-vdW-DF2": 1.68, "RPBE": 1.63}, "agreement": "The slab's 3 methods with dispersion span 0.18 eV, or 10% of r²SCAN+rVV10's value.", "zero_point_term_to_add_eV": {"r²SCAN+rVV10": -0.15}}, {"quantity": "saddle's energy from the gas", "definition": "The energy of the saddle less that of the reactants apart. It's negative where the saddle lies below the gas's level.", "eV": {"r²SCAN+rVV10": -0.43, "HSE06-D3(BJ)": -0.31, "rev-vdW-DF2": -0.33, "RPBE": 0.16}, "agreement": "The slab's 3 methods with dispersion agree on the sign, and span 0.12 eV, or 28% of r²SCAN+rVV10's value. RPBE, without dispersion, has the opposite sign to r²SCAN+rVV10.", "zero_point_term_to_add_eV": {"r²SCAN+rVV10": -0.02}}, {"quantity": "adsorption energy", "definition": "The energy of the adsorbed complex less that of the reactants apart. It's negative where the gas binds, before it reacts. Only places near the reacting sites were searched.", "eV": {"r²SCAN+rVV10": -2.17, "HSE06-D3(BJ)": -2.17, "rev-vdW-DF2": -2.02, "RPBE": -1.47}, "agreement": "The slab's 3 methods with dispersion agree on the sign, and span 0.15 eV, or 7% of r²SCAN+rVV10's value. RPBE, without dispersion, has the same sign as r²SCAN+rVV10.", "zero_point_term_to_add_eV": {"r²SCAN+rVV10": 0.13}}, {"quantity": "reaction energy", "definition": "The energy of the products apart less that of the reactants apart. It's negative where the step releases energy. The surface after was relaxed from this path's end, and may not be in its lowest form.", "eV": {"r²SCAN+rVV10": -1.01, "HSE06-D3(BJ)": -0.9, "rev-vdW-DF2": -0.99, "RPBE": -1.06}, "agreement": "The slab's 3 methods with dispersion agree on the sign, and span 0.11 eV, or 11% of r²SCAN+rVV10's value. RPBE, without dispersion, has the same sign as r²SCAN+rVV10.", "zero_point_term_to_add_eV": {"r²SCAN+rVV10": 0.06}}], "rate_constants": {"about": "log₁₀ of rates in s⁻¹ over one saddle at one site, by harmonic transition-state theory. Each takes its method's energies, and r²SCAN+rVV10's quantum vibrations of the atoms that the zero-point terms cover, with those under 50 cm⁻¹ raised to that. The spread is that of the methods with dispersion. It isn't the whole error, since tunnelling, other paths, anharmonic motion and the other atoms' entropy are left out. None is given where a barrier is too low for the theory, or from a molecule that the method binds by under 3kT. They haven't been checked against measurements, and aren't rates of growth or etching.", "tables": [{"of": "From the gas over the saddle. It's for a free site and an ideal gas at 1 Torr, and holds while adsorbed molecules mostly desorb again. None is given where they would mostly fill the site.", "rates": [{"celsius": 1100, "log10_per_second": {"r²SCAN+rVV10": 4.3, "HSE06-D3(BJ)": 3.9, "rev-vdW-DF2": 4.0, "RPBE": 2.2}, "spread_in_decades": 0.4}, {"celsius": 1350, "log10_per_second": {"r²SCAN+rVV10": 4.2, "HSE06-D3(BJ)": 3.8, "rev-vdW-DF2": 3.9, "RPBE": 2.4}, "spread_in_decades": 0.4}, {"celsius": 1600, "log10_per_second": {"r²SCAN+rVV10": 4.1, "HSE06-D3(BJ)": 3.8, "rev-vdW-DF2": 3.8, "RPBE": 2.5}, "spread_in_decades": 0.3}]}, {"of": "From the adsorbed complex over the saddle. The molecule can desorb instead, so this doesn't rank gases by how readily they react.", "rates": [{"celsius": 1100, "log10_per_second": {"r²SCAN+rVV10": 7.5, "HSE06-D3(BJ)": 7.1, "rev-vdW-DF2": 7.7, "RPBE": 7.9}, "spread_in_decades": 0.6}, {"celsius": 1350, "log10_per_second": {"r²SCAN+rVV10": 8.4, "HSE06-D3(BJ)": 8.1, "rev-vdW-DF2": 8.6, "RPBE": 8.8}, "spread_in_decades": 0.5}, {"celsius": 1600, "log10_per_second": {"r²SCAN+rVV10": 9.1, "HSE06-D3(BJ)": 8.8, "rev-vdW-DF2": 9.3, "RPBE": 9.4}, "spread_in_decades": 0.5}]}]}, "notes": ["Where two minima follow each other on the path, the saddle between them wasn't located. They can differ in conformation or in bonding.", "A separate search over sites and conformers found no product of this equation alone that lies more than 0.05 eV below this path's.", "HSE06-D3(BJ)'s exact exchange is on VASP's coarser grid (PRECFOCK = Fast). "], "states": {"about": "All of these are r²SCAN+rVV10's, unless a key names another method. An atom's number is its place in the cell, and a bonded neighbour is any atom within about 1.3 times the sum of the covalent radii, which at a saddle can be a mere contact. Energies count from the surface before the step, with any arriving gas far away. An imaginary wavenumber is from DFT's curvature along a direction that the optimiser's model gave, so its size is roughly a lower limit. Stiff vibrations are the harmonic ones above 1300 cm⁻¹, of the atoms around the reacting bonds alone. A slab's gap and edges are those of the whole thin slab at its k-points, surface states and underside included, so they aren't the material's own. Those points omit Γ, so they can overstate even the slab's gap, and serve only to compare states. Where a molecule has no bound empty level, its LUMO is a state of its box. The dipole is the whole cell's, and is positive where its positive end is on top. Bader's charges are from VASP's smooth valence density, in basins that critic2 found, and in tests lay up to 0.23 e from those of our DFT code (about 6% of Si's, and 10% of H's). ", "in_order": [{"state": "the surface before the step", "is": "a minimum", "lengths_Å": {"Al10–C98": 1.98}, "bonded_neighbours_Å": {"Al10": "N12 1.83, N24 1.94, N7 2.00, C98 1.98", "C98": "H104 1.10, H103 1.10, C99 1.53, Al10 1.98"}, "bader_charges_e": {"Al10": 2.37, "C98": -0.54}, "gap_eV": {"r²SCAN+rVV10": 3.28, "HSE06-D3(BJ)": 4.04}, "band_edges_from_the_vacuum_eV": {"r²SCAN+rVV10": {"highest_filled": -5.6, "lowest_empty": -2.32}, "HSE06-D3(BJ)": {"highest_filled": -6.12, "lowest_empty": -2.08}}, "dipole_e_Å": 0.69}, {"state": "the arriving gas", "is": "a molecule of NH₃", "lengths_Å": {"N105–H106": 1.01}, "stiff_vibrations_per_cm": [1666, 1666, 3452, 3574, 3576], "bonded_neighbours_Å": {"N105": "H107 1.01, H108 1.01, H106 1.01", "H106": "N105 1.01"}, "bader_charges_e": {"N105": -1.25, "H106": 0.42}, "homo_lumo_gap_eV": {"r²SCAN+rVV10": 6.2, "HSE06-D3(BJ)": 6.75}}, {"state": "the adsorbed complex", "is": "a minimum off the path, the lowest that was found with the gas whole, which may lie at another site", "energy_eV": -2.17, "lengths_Å": {"N105–H106": 1.02, "N105–Al5": 1.96, "H108–Al5": 2.38}, "bonded_neighbours_Å": {"Al5": "N4 1.80, N7 1.88, N19 1.89, N105 1.96", "N105": "H106 1.02, H108 1.03, H107 1.04, Al5 1.96", "H106": "N105 1.02", "H108": "N105 1.03"}, "bader_charges_e": {"Al5": 2.41, "N105": -1.53, "H106": 0.46, "H108": 0.51, "sum over the atoms from the gas": -0.04}, "gap_eV": {"r²SCAN+rVV10": 3.26, "HSE06-D3(BJ)": 4.02}, "dipole_e_Å": 1.01, "other_bonds_since_the_reactants": "Al5–N105 formed"}, {"state": "the path's start", "is": "a minimum", "energy_eV": -1.78, "lengths_Å": {"H106–C98": 3.87, "N105–H106": 1.02, "Al10–C98": 1.98, "N105–Al10": 3.86}, "bonded_neighbours_Å": {"Al10": "N12 1.83, N24 1.94, N7 2.01, C98 1.98", "C98": "H104 1.10, H103 1.11, C99 1.53, Al10 1.98", "N105": "H106 1.02, H108 1.02, H107 1.05, Al13 2.00", "H106": "N105 1.02"}, "bader_charges_e": {"Al10": 2.37, "C98": -0.55, "N105": -1.44, "H106": 0.44, "sum over the atoms from the gas": -0.02}, "gap_eV": {"r²SCAN+rVV10": 3.01, "HSE06-D3(BJ)": 3.73}, "dipole_e_Å": 1.06, "other_bonds_since_the_reactants": "Al13–N105 formed"}, {"state": "the saddle", "is": "a saddle", "energy_eV": -0.43, "lengths_Å": {"H106–C98": 1.44, "N105–H106": 1.38, "Al10–C98": 2.13, "N105–Al10": 3.01}, "angles_deg": {"N105–H106–C98": 171, "Al10–C98–H106": 70}, "imaginary_wavenumber_per_cm": 1297, "bonded_neighbours_Å": {"Al10": "N12 1.79, N24 1.91, N7 1.95, C98 2.13", "C98": "H103 1.10, H104 1.12, C99 1.53, Al10 2.13", "N105": "H107 1.02, H108 1.02, Al13 1.94", "H106": "none"}, "bader_charges_e": {"Al10": 2.39, "C98": -0.43, "N105": -1.46, "H106": 0.36}, "gap_eV": {"r²SCAN+rVV10": 3.24, "HSE06-D3(BJ)": 3.98}, "dipole_e_Å": 1.08, "other_bonds_since_the_reactants": "Al13–N105 formed"}, {"state": "intermediate 1", "is": "a minimum", "energy_eV": -1.5, "lengths_Å": {"H106–C98": 1.1, "N105–H106": 3.12, "Al10–C98": 2.53, "N105–Al10": 3.4}, "other_bonds_since_the_reactants": "Al13–N105 formed"}, {"state": "the path's end", "is": "no minimum, but the point to which the atoms were dragged", "energy_eV": -1.17, "lengths_Å": {"H106–C98": 1.09, "N105–H106": 3.7, "Al10–C98": 4.0, "N105–Al10": 3.4}, "other_bonds_since_the_reactants": "Al13–N105 formed"}, {"state": "the surface after the step", "is": "a minimum", "lengths_Å": {"N105–Al10": 3.4}, "stiff_vibrations_per_cm": [1544, 2847, 3446, 3538], "bonded_neighbours_Å": {"Al10": "N12 1.76, N24 1.83, N7 1.87", "N105": "H108 1.02, H107 1.02, Al13 1.86"}, "bader_charges_e": {"Al10": 2.33, "N105": -1.63}, "gap_eV": {"r²SCAN+rVV10": 3.43, "HSE06-D3(BJ)": 4.21}, "band_edges_from_the_vacuum_eV": {"r²SCAN+rVV10": {"highest_filled": -5.5, "lowest_empty": -2.07}, "HSE06-D3(BJ)": {"highest_filled": -6.02, "lowest_empty": -1.81}}, "dipole_e_Å": 0.85, "other_bonds_since_the_reactants": "Al13–N105 formed"}, {"state": "the leaving gas", "is": "a molecule of C₂H₆", "lengths_Å": {"H106–C98": 1.09}, "bonded_neighbours_Å": {"C98": "H104 1.09, H103 1.09, H106 1.09, C99 1.52", "H106": "C98 1.09"}, "bader_charges_e": {"C98": 0.1, "H106": -0.03}, "homo_lumo_gap_eV": {"r²SCAN+rVV10": 8.32, "HSE06-D3(BJ)": 8.77}}]}, "structures": {"about": "Positions in Å of the reacting groups and the atoms that hold them, with the vacuum along +z. The slab is periodic in its plane, so two bonded atoms may be printed a cell apart. The minima and saddles are r²SCAN+rVV10's.", "the path's start": "N7 4.48 4.33 13.49; Al10 6.35 5.06 13.64; N12 6.21 6.88 13.46; Al13 4.56 7.56 13.45; N24 7.14 4.39 12.00; C98 7.05 4.53 15.42; C99 7.96 5.58 16.07; H100 8.25 5.32 17.10; H101 8.89 5.68 15.49; H102 7.48 6.56 16.09; H103 6.19 4.34 16.08; H104 7.57 3.56 15.37; N105 3.42 7.15 15.06; H106 3.67 6.39 15.68; H107 2.44 7.03 14.73; H108 3.46 8.01 15.60", "the saddle": "N7 4.46 4.29 13.44; Al10 6.20 5.14 13.54; N12 6.29 6.92 13.39; Al13 4.58 7.53 13.55; N24 7.11 4.39 12.04; C98 6.36 4.87 15.64; C99 7.18 5.80 16.53; H100 7.90 5.27 17.16; H101 7.72 6.53 15.93; H102 6.52 6.37 17.20; H103 5.81 4.12 16.22; H104 7.10 4.20 15.12; N105 4.23 6.65 15.24; H106 5.25 5.72 15.34; H107 3.29 6.32 15.46; H108 4.44 7.31 15.98", "the surface after the step": "N7 4.50 4.32 13.50; Al10 6.17 5.12 13.30; N12 6.24 6.87 13.48; Al13 4.49 7.52 13.61; N24 7.15 4.37 11.95; N105 3.61 6.61 14.98; H107 2.62 6.82 15.03; H108 3.99 6.71 15.91"}, "notes_on_the_results": {"doubts": ["In the adsorbed complex, from which the barrier counts, the gas is bonded to Al5 and not to the reacting site. By the saddle that hold has given way to Al13–N105, and the value includes that change."]}, "run_times": ["relaxations with the learned potential PET-MAD and D3(BJ) (104 atoms): 82 s on 8 vCPUs (AMD EPYC).", "search for the step's paths with the learned potential PET-MAD and D3(BJ), 3 runs (108 atoms): 1,010 to 1,986 s each on 16 vCPUs (AMD EPYC).", "r²SCAN+rVV10 relaxation in VASP, with the learned potential PET-MAD choosing the steps, 10 runs (100 to 108 atoms): 272 to 986 s each on 32 vCPUs (AMD EPYC, Intel Xeon).", "r²SCAN+rVV10 single point in VASP, after a rough start in RPBE, 15 runs (100 to 108 atoms): 212 to 886 s each on 32 vCPUs (AMD EPYC, Intel Xeon).", "r²SCAN+rVV10 relaxation of a molecule in VASP, with the learned potential PET-MAD choosing the steps, 3 runs (4 to 8 atoms): 111 to 162 s each on 8 vCPUs (AMD EPYC).", "r²SCAN+rVV10 single point of a molecule in VASP, after a rough start in RPBE, 3 runs (4 to 8 atoms): 96 to 117 s each on 8 vCPUs (AMD EPYC, Intel Xeon).", "r²SCAN+rVV10 search for saddles and their ends in VASP, with the learned potential PET-MAD choosing the steps, 2 runs (108 atoms): 8,109 to 8,871 s each on 32 vCPUs (AMD EPYC).", "r²SCAN+rVV10 relaxation in VASP, by a preconditioned L-BFGS (108 atoms): 804 s on 32 vCPUs (AMD EPYC).", "search for the lowest product with the learned potential PET-MAD and D3(BJ), 2 runs (108 atoms): 196 to 228 s each on 16 vCPUs (Intel Xeon).", "rev-vdW-DF2 single point of a molecule in VASP, after a rough start in RPBE, 3 runs (4 to 8 atoms): 37 to 45 s each on 8 vCPUs (AMD EPYC).", "RPBE single point of a molecule in VASP, after a rough start in RPBE, 3 runs (4 to 8 atoms): 20 to 24 s each on 8 vCPUs (AMD EPYC).", "HSE06-D3(BJ) single point of a molecule in VASP, after a rough start in RPBE, 3 runs (4 to 8 atoms): 23 to 37 s each on 8 vCPUs (AMD EPYC, Intel Xeon).", "rev-vdW-DF2 single point in VASP, after a rough start in RPBE, 6 runs (100 to 108 atoms): 217 to 326 s each on 16 vCPUs (AMD EPYC, Intel Xeon).", "RPBE single point in VASP, after a rough start in RPBE, 6 runs (100 to 108 atoms): 151 to 286 s each on 16 vCPUs (AMD EPYC, Intel Xeon).", "HSE06-D3(BJ) single point in VASP, after a rough start in RPBE, 6 runs (100 to 108 atoms): 766 to 1,948 s each on 32 vCPUs (AMD EPYC, Intel Xeon).", "r²SCAN+rVV10 force constants by finite differences in VASP, 6 runs (100 to 108 atoms): 4,307 to 8,369 s each on 32 vCPUs (AMD EPYC).", "r²SCAN+rVV10 force constants by finite differences in VASP, 3 runs (4 to 8 atoms): 715 to 1,333 s each on 8 vCPUs (AMD EPYC, Intel Xeon)."]}